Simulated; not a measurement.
{"formula": "Sc2Co3Al", "space_group": "R-3m", "property": "Bader charges", "method": {"name": "r²SCAN, with Bader's analysis of the density", "program": "our DFT code", "known_error": "In our tests on over 100 crystals, our DFT code's and VASP's mean charges of an element differed by 0.01 e in the median, and by about 0.3 e at most, in perchlorates, where our DFT code's match a calculation with all the electrons."}, "notes": ["A Bader charge is not an oxidation state: in a salt it's usually smaller, and in an alloy it also counts how the atoms share the space.", "Our own script averages the atoms' charges, and gives any maximum of the density on a bond between two like atoms of a non-metal or metalloid to those atoms.", "Electrons between the atoms, as in an electride, count as an atom's unless the density has a maximum there.", "The remaining notes are on the crystal's structure and ground state.", "r²SCAN puts the magnetic metals Cr, Fe and Co too low in energy beside many of their compounds, so one that has been made can seem unstable, most of all where that element is among its competing phases.", "r²SCAN can give a metal moments that are too large, or that the real one lacks, and can choose the wrong order."], "caution": "The crystal's structure or ground state is in some doubt; see the notes after the results.", "values": {"mean_charges_e": {"Sc": 1.46, "Co": -1.24, "Al": 0.8}, "mean_basin_volumes_Å3": {"Sc": 11.1, "Co": 18.1, "Al": 11.4}}, "structure": {"cell": {"a": 4.94, "c": 12.482}, "sites": [["Sc", "6c", 0, 0, 0.3817], ["Co", "9d", 0.5, 0, 0.5], ["Al", "3a", 0, 0, 0]], "relaxed_in": "r²SCAN", "starting_structure": "a calculated one from the Materials Project"}, "ground_state": {"method": "r²SCAN", "program": "our DFT code", "energy_above_hull_meV_per_atom": 13, "magnetic_order": "antiferromagnetic", "kind_of_order_is_decided_in_this_method": false}, "notes_on_the_results": {"notes": ["The remaining notes are on the crystal's structure and ground state.", "The crystal lies 13 meV per atom above another structure of this formula, one from Alexandria in space group P6_3/mmc.", "The magnetic order is undecided, since the lowest states are too close to rank with confidence."]}, "run_times": {"this_property": ["Our DFT code, r²SCAN single point with Bader charges (12 atoms, 512 k-points, spin-polarised): 29 s on 16 vCPUs (Intel Xeon)."]}}